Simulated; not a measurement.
{"formula": "Ba6Pd2PtAu", "space_group": "R3", "property": "orbital make-up of the electronic states", "method": {"name": "r²SCAN, with Löwdin's projections of the states", "program": "our DFT code", "known_error": "In our tests on 61 crystals, our DFT code and VASP agreed within 0.05 eV on a centre and 1 point on a share nine times in ten, but another choice of orbitals often changes a share by 10 to 60% of itself, and typically moves a centre by 0.1 eV, or by 0.3 for an early metal's d and 0.7 for a metal's p."}, "notes": ["Our DFT code projects the states on free atoms' orbitals, made orthogonal by Löwdin's method, and our own script averages over energy, so counts and shares are approximate.", "A shell's centre is the mean energy of the middle 80% of its filled states, over all its element's atoms, and its marks are the means around their 10% and 90% points. Its count includes its share of the bonds, so a formally empty shell has one too.", "Energies are from the Fermi level, and states are counted down to −12 eV, or −17 for Ba 5p. A shell may have gaps between its marks, so its centre is a mean and needn't be a level. Weight in a distant band can pull a mark far out, and the centre too.", "Densities of states are of both spins, and are converged to about 5%, except beside narrow peaks and in dips. Those at the Fermi level are averaged over about 0.1 eV, so beside a steep edge they take in its tail.", "The rest of the states lies in shells that aren't named, such as most elements' outer s, or in no orbital, as between the atoms. Most metals' empty p shells aren't projected on, so their neighbours' counts and shares take in part of that weight.", "The empty d shell of Ba is projected on for the shares, and not for the counts.", "The d shell of Ba is wide enough to take in part of the neighbours' states, so its weight at the Fermi level can be too high.", "These states are calculated without spin–orbit coupling, which would split Au 5d, Ba 5p and Pt 5d."], "structure": {"cell": {"a": 7.92, "c": 22.533}, "sites": [["Ba", "9b", 0.0029, 0.339, 0], ["Ba", "9b", 0.0254, 0.677, 0.4957], ["Pd", "3a", 0, 0, 0.4161], ["Pd", "3a", 0, 0, 0.9203], ["Pt", "3a", 0, 0, 0.7434], ["Au", "3a", 0, 0, 0.2425]], "relaxed_in": "r²SCAN", "starting_structure": "a calculated one from the Alexandria database"}, "values": {"filled_shells": {"Ba 5p": {"electrons_per_atom": 6.0, "centre_eV": -14.13, "lower_mark_eV": -14.3, "upper_mark_eV": -14.0}, "Pd 4d": {"electrons_per_atom": 9.7, "centre_eV": -2.64, "lower_mark_eV": -2.9, "upper_mark_eV": -2.5}, "Pt 5d": {"electrons_per_atom": 9.5, "centre_eV": -2.88, "lower_mark_eV": -3.1, "upper_mark_eV": -2.6}, "Au 5d": {"electrons_per_atom": 9.9, "centre_eV": -4.67, "lower_mark_eV": -4.7, "upper_mark_eV": -4.6}}, "states_at_the_fermi_level_per_eV_per_atom": 0.65, "mean_states_per_eV_per_atom_in_ranges_from_the_fermi_level": {"−1.5 to 0 eV": 0.37, "−0.3 to 0 eV": 0.66, "0 to 0.3 eV": 0.5, "0 to 1.5 eV": 1.04}, "shares_at_the_fermi_level_percent": {"Ba 5d": 63, "Pd 4d": 2, "Pt 5d": 1, "the rest": 34}, "states_at_the_fermi_level_per_eV_per_atom_of_its_element": {"Ba 5d": 0.68, "Pd 4d": 0.063, "Pt 5d": 0.061, "Au 5d": 0.022}}, "ground_state": {"method": "r²SCAN", "program": "our DFT code", "energy_above_hull_meV_per_atom": 42, "magnetic_order": "none"}, "notes_on_the_results": {"notes": ["Within 1.5 eV of the Fermi level the density of states, per eV and atom and averaged over about 0.1 eV, is highest (1.80) at +1.35 eV. Within 1.5 eV of the Fermi level it is lowest (0.010) at −1.00 eV."]}, "run_times": {"this_property": ["Our DFT code, r²SCAN single point with density of states, 2 runs (10 atoms, 6×6×6 k-mesh, 10×10×10 k-mesh for the density of states): 79 to 83 s each on 16 vCPUs (AMD EPYC).", "Of these, the runs added for the analysis of the shells (methods run: r²SCAN) used 21 vCPU-minutes.", "Of these, the runs added for the analysis of the Fermi level (methods run: r²SCAN) used 22 vCPU-minutes.", "A calculation may also rest on runs that weren't added for it."]}}